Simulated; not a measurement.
{"formula": "CuZnGa4", "space_group": "I4/mcm", "property": "electric field gradients and quadrupole couplings", "method": {"name": "r²SCAN", "program": "dft", "known_error": "In our tests on 74 crystals, 83 quadrupole couplings of various elements lay typically 10% from the measured ones, and within 25% four times in five, though small ones can be far off."}, "notes": ["The gradients are for atoms at rest. Vzz is the tensor's principal value of largest size. A coupling is the size of eQVzz/h, for the isotope's tabulated quadrupole moment Q (Stone, IAEA, INDC(NDS)-0833, 2021)."], "caution": "Some of these results are doubtful; see the notes after them.", "structure": {"cell": {"a": 6.231, "c": 9.879}, "sites": [["Cu", "4a", 0, 0, 0.25], ["Zn", "4c", 0, 0, 0], ["Ga", "16l", 0.1509, 0.6509, 0.1384]], "relaxed_in": "r²SCAN", "starting_structure": "a calculated one from the Alexandria database"}, "values": {"sites": {"Cu": {"Vzz_1e21_V_per_m2": -0.57, "asymmetry": 0.0, "Vzz_axis": "along c (towards a neighbouring Zn)", "isotope": "63Cu", "quadrupole_coupling_size_MHz": 3.01, "highest_NQR_line_MHz": 1.51}, "Zn": {"Vzz_1e21_V_per_m2": -4.76, "asymmetry": 0.0, "isotope": "67Zn", "quadrupole_coupling_size_MHz": 14.0, "highest_NQR_line_MHz": 4.21}, "Ga": {"Vzz_1e21_V_per_m2": 1.53, "asymmetry": 0.43, "isotope": "69Ga", "quadrupole_coupling_size_MHz": 6.35, "highest_NQR_line_MHz": 3.27}}}, "ground_state": {"method": "r²SCAN", "program": "dft", "energy_above_hull_meV_per_atom": 40, "magnetic_order": "none"}, "notes_on_the_results": {"notes": ["At Cu, a coarser mesh of k-points changes the gradient by 11%.", "By Löwdin's projections, Cu's d orbitals hold 9.68 electrons, and dxy + dx²−y² − (dxz + dyz)/2 − dz² is −0.02, with z along the axis of Vzz. These counts move charge from anions to cations, so they compare only between sites with like neighbours, and to about 0.03 electron. A positive imbalance makes Vzz more positive, but uneven p orbitals, which aren't counted, often outweigh it.", "At Zn and Ga, a coarser mesh of k-points may change the gradient by up to a quarter, or by 0.04 × 10²¹ V/m² where it is small."]}, "run_times": {"this_property": ["r²SCAN single point with electric field gradients (12 atoms, 10×10×10 k-mesh): 10 s on 16 vCPUs (AMD EPYC).", "r²SCAN single point with electric field gradients (12 atoms, 8×8×8 k-mesh): 18 s on 4 vCPUs (AMD EPYC).", "r²SCAN single point (12 atoms, 8×8×8 k-mesh): 27 s on 4 vCPUs (AMD EPYC).", "Together these used 5.7 vCPU-minutes."]}}